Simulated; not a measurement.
{"formula": "YTa3O9", "space_group": "P2_1/m", "property": "lattice thermal conductivity", "of": {"temperature_K": 300}, "method": {"name": "harmonic phonons by finite displacements in r²SCAN", "program": "Our DFT code for the forces and phonopy 4.13 for the interpolation, with our own scripts for the force constants and sums", "known_error": "In our tests of r²SCAN, 11 of 136 crystals with a measured structure had an imaginary mode, and in 7 crystals whose lowest mode was at 20i to 73i cm⁻¹, VASP's lay within 9 cm⁻¹ of it."}, "notes": ["The values leave out spin–orbit coupling.", "The remaining notes are on the crystal's structure and ground state.", "In a wide-gap oxide of Ti, V, Nb, Ta, Mo or W, the gap in r²SCAN is typically 0 to 15% below the measured edge of absorption, by our tests."], "caution": "Some of these results are doubtful; see the notes after them.", "values": {"conductivity_W_per_m_K": null}, "structure": {"cell": {"a": 5.261, "b": 7.449, "c": 8.221, "beta": 92.45}, "sites": [["Y", "2e", 0.034, 0.25, 0.4351], ["Ta", "2a", 0, 0, 0], ["Ta", "4f", 0.4724, 0.0076, 0.6978], ["O", "2e", 0.0994, 0.25, 0.979], ["O", "2e", 0.3357, 0.25, 0.6546], ["O", "2e", 0.4232, 0.25, 0.3126], ["O", "4f", 0.148, 0.5641, 0.7844], ["O", "4f", 0.2589, 0.5428, 0.467], ["O", "4f", 0.3254, 0.556, 0.1196]], "relaxed_in": "r²SCAN", "starting_structure": "a calculated one from the Materials Project"}, "ground_state": {"method": "r²SCAN", "program": "our DFT code", "energy_above_hull_meV_per_atom": 1, "magnetic_order": "none"}, "notes_on_the_results": {"notes": ["No conductivity was calculated, since the Boltzmann equation needs every phonon to be real.", "There are imaginary modes at 4 of the 8 wavevectors that were calculated. The lowest calculated mode is 37i cm⁻¹ at Γ. It has 93% of its kinetic energy on Ta, and moves the atoms mostly along b. Ta moves furthest. So the crystal would distort at 0 K, unless zero-point motion prevents it. Heat can make such a structure stable, which harmonic phonons can't show.", "The remaining notes are on the crystal's structure and ground state.", "Learned potentials relaxed some other structures of this formula and put them higher, and DFT didn't calculate them, so one may still be lower."]}, "run_times": {"this_property": ["Our DFT code, r²SCAN single point, 47 runs (26 atoms, 32 k-points): 23 to 37 s each on 4 vCPUs (AMD EPYC), summing to 22 min.", "Our DFT code, r²SCAN single point, 149 runs (52 atoms, 16 k-points): 16 to 32 s each on 16 vCPUs (AMD EPYC), summing to 54 min.", "Our DFT code, r²SCAN DFPT permittivity and Born charges with their ground state (26 atoms, 36 k-points, further k-points of its own for the field's response): 31 s on 16 vCPUs (AMD EPYC).", "phonopy, phonon spectrum and thermal properties from given force constants (26 atoms): 11 s on 4 vCPUs (AMD EPYC).", "phonopy, phonon density of states from given force constants (26 atoms): 5 s on 4 vCPUs (AMD EPYC).", "Together these used 16 vCPU-hours."]}}